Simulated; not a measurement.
{"formula": "KAg2PS4", "space_group": "I-42m", "property": "relaxed structure and ground state", "method": {"name": "SCAN", "program": "VASP 6.6.1", "in_general": "The crystal is relaxed with density functional theory in VASP, a plane-wave PAW code, using SCAN, a meta-GGA functional, with spin. DFT starts from a learned potential's guess (PET-MAD or PET-OMat) where that lies near the starting structure, and from the starting structure too where the guess goes far. A few collinear magnetic orders are tried wherever a moment survives, and the relaxation keeps the starting symmetry unless such an order lowers it. All this is at 0 K, for perfectly ordered crystals, without zero-point energy, spin–orbit coupling, a Hubbard U or long-range dispersion forces. VASP gives the energies, forces and stresses, and our own optimiser moves the atoms and the cell, with the stress corrected for the finite cutoff."}, "structure": {"cell": {"a": 6.597, "c": 8.238}, "sites": [["K", "2a", 0, 0, 0], ["Ag", "4d", 0, 0.5, 0.25], ["P", "2b", 0, 0, 0.5], ["S", "8i", 0.1817, 0.1817, 0.3604]], "relaxed_in": "SCAN", "starting_structure": "a measured one from the Crystallography Open Database", "before_relaxation": {"space_group": "I-42m", "cell": {"a": 6.647, "c": 8.169}, "sites": [["K", "2a", 0, 0, 0], ["Ag", "4d", 0, 0.5, 0.25], ["P", "2b", 0, 0, 0.5], ["S", "8i", 0.1813, 0.1813, 0.3602]]}}, "values": {"volume_Å3_per_atom": 22.41, "density_g_per_cm3": 3.84, "formation_energy_eV_per_atom": -0.596, "band_gap_eV": 1.6, "least_direct_gap_eV": 2.1, "magnetic_order": "none"}, "measured": ["Measured at an unlisted temperature: a = 6.647 Å and c = 8.169 Å (Wu and Bensch, Journal of Solid State Chemistry, 2008; COD 1509658). The relaxed volume is 0.7% smaller. In the measured cell, the relaxed fractional coordinates put every atom within 0.01 Å of its measured place."], "notes_on_the_results": {"notes": ["Relaxed KAg₂PS₄: space group I-42m, 8 atoms in the primitive cell, 22.41 Å³ per atom, 3.84 g/cm³", "Neighbours: K has 8 S (4 at 3.18 and 4 at 3.42 Å) [KS₈ triangular dodecahedron]. Ag has 4 S at 2.58 Å [AgS₄, with angles of 97 and 139°]. P has 4 S at 2.05 Å. S has 1 P at 2.05 Å, 2 Ag at 2.58 Å and 2 K at 3.18 and 3.42 Å. The shortest K–Ag distance is 3.89 Å.", "Formation energy: −0.596 eV per atom, from bcc K (space group Im-3m), fcc Ag (space group Fm-3m), black P (space group Cmce; measured enthalpies start from red P or else from white P, which lies higher) and orthorhombic S₈ (space group Fddd).", "Magnetism: no moments survive from a start with parallel spins.", "Band gap (SCAN): 1.60 eV, indirect, from the zone-boundary point k = (0, 0, 1) to Γ. The least direct gap is 2.10 eV, at the zone-boundary point k = (0, 0, 1). Here k is in the reciprocal axes of the conventional cell."]}, "run_times": {"this_calculation": ["VASP, SCAN single point, 2 runs (8 atoms): 97 s (5×5×5 k-mesh) and 1.8 min (3×3×3 k-mesh, spin-polarised, light settings) on 4 vCPUs (Intel Xeon).", "The learned potential PET-OMat, finite-difference Hessian to precondition DFT's relaxation (8 atoms): 10 s on 4 vCPUs (AMD EPYC).", "VASP, SCAN relaxation (8 atoms, 3×3×3 k-mesh, 3 steps): 2.7 min on 4 vCPUs (Intel Xeon).", "VASP, SCAN single point with band energies (8 atoms, 75 k-points, bands at 73 k-points): 5.5 min on 4 vCPUs (Intel Xeon).", "Together these used 47 vCPU-minutes."]}}